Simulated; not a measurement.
{"formula": "SrMoO4", "space_group": "I4_1/a", "property": "sound speeds, the Debye temperature, and rough estimates of the thermal conductivity", "method": {"name": "Christoffel's equation for sound, starting from the crystal as relaxed in r²SCAN+D4", "program": "dft", "run_in": "r²SCAN+D4", "by_quantity": ["Debye temperature, longitudinal speed of sound, transverse speed of sound: r²SCAN+D4, from the elastic constants"], "in_general": "The elastic constants, from strained cells in the ground state's own method, give the speeds and the Debye temperature. Cahill's model gives the conductivity of a glass, and Slack's formula a rough one for the crystal, with no scattering calculated and the anharmonicity guessed from Poisson's ratio. In our test on 51 measured crystals, with r²SCAN's elastic constants, Slack's was typically off by a factor of 2.6, either way. The ground state's own program gives the stresses. Our own scripts fit the elastic constants to them, and apply the published formulas."}, "values": {"longitudinal_sound_speed_of_a_polycrystal_in_km/s": 5.13, "shear_sound_speed_of_a_polycrystal_in_km/s": 2.79, "Debye_mean_of_the_sound_speeds_in_km/s": 3.09, "highest_sound_speed_in_any_direction_in_km/s": 5.67, "lowest_sound_speed_in_any_direction_in_km/s": 2.22, "acoustic_impedance_of_a_polycrystal_in_MRayl": 24.3, "Debye_temperature_from_the_elastic_constants_in_K": 377, "least_lattice_thermal_conductivity_at_300_K_by_Cahill's_model_in_W/(m_K)": 0.9, "lattice_thermal_conductivity_at_300_K_by_Slack's_formula_in_W/(m_K)": 3.6}, "structure": {"origin_choice": 2, "cell": {"a": 5.394, "c": 11.933}, "sites": [["Sr", "4a", 0, 0.25, 0.125], ["Mo", "4b", 0, 0.25, 0.625], ["O", "16f", 0.1391, 0.0136, 0.7068]], "relaxed_in": "r²SCAN+D4", "starting_structure": "a measured one from the Crystallography Open Database"}, "notes_on_the_results": {"notes": ["Sound, from the elastic constants by the DFT code's r²SCAN+D4: in a polycrystal 5.13 km/s lengthwise and 2.79 in shear, from a bulk modulus of 75.5 GPa, a shear modulus of 36.7 GPa and a density of 4.74 g/cm³. Its acoustic impedance is 24.3 MRayl.", "The three waves' speeds in km/s are 5.24, 3.10 and 2.80 along a; 4.84, 2.80 and 2.80 along c. Over all directions they range from 2.22 to 5.67.", "Debye temperature: 377 K, from a mean speed of 3.09 km/s, which is over the single crystal's directions and weights the slowest waves most.", "Cahill's model gives 0.90 W/(m K) at 300 K for the conductivity that its lattice would have as a glass, which is roughly the least that it could have.", "Slack's formula gives 3.6 W/(m K) at 300 K, for 12 atoms in the primitive cell and a Grüneisen parameter of 1.72, which is only guessed from Poisson's ratio, 0.29. No scattering of phonons was calculated.", "A scan of these strained cells with the program dftd4 found no sharp step in D4."]}, "run_times": {"this_calculation": ["r²SCAN+D4 relaxation in a fixed cell for the elastic constants, 5 runs (12 atoms, 128 k-points): from 14 s (5 steps) to 47 s (6 steps) on 16 vCPUs, summing to 1.9 min.", "dftd4, D4 dispersion coefficients under strain (12 atoms): 1 s on 4 vCPUs (AMD EPYC).", "Together these used 30 vCPU-minutes."]}}